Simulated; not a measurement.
{"material": "amorphous HfO₂", "defect": "C in place of Hf", "method": "These results are calculated by density functional theory, in the hybrid HSE06 unless a key names another functional. The film is modelled by 6 periodic cells, with no surface, which were chosen from 12 for a low energy and a wide gap. First the learned potential PET-MAD-S 1.6 quenched them from the melt at about 70 K/ps, with springs to keep hot anions from pairing. r²SCAN then aged each by keeping whichever of over 100 local disturbances lowered it, and r²SCAN+rVV10 relaxed it to zero stress. Plain r²SCAN then relaxed its atoms once more. Each site is a random Hf atom of a cell. The film only relaxes about the defect, and isn't melted or annealed with it, so an impurity that was there during growth may be bonded otherwise. Our plane-wave PAW DFT code relaxed each charge at fixed volume and spin, first in r²SCAN (500 eV) from distorted starts and from the neighbouring charges' structures, and then in HSE06 (450 eV) from the best of those, at Γ. Spin–orbit coupling and zero-point motion are left out. Charged cells have Kumagai and Oba's correction, and vertical levels that of Gake et al., both in our own code, with the film's dielectric constants from perturbation theory in r²SCAN, at Γ in one to three of its cells.", "known_error": "In our tests, mostly on vacancies, H and main-group guests in oxides and nitrides, a site's thermodynamic level in HSE06 moved by 0.05 eV in VASP at the same structures (root mean square), by 0.2 in a cell four times as large, and by 0.2 with 60% more starts, which moved a mean of six sites by 0.1. Most hardly moved, and a few by 1 eV or more. Those starts moved HSE06's vertical levels by 0.4 eV, and formation energies in both HSE06 and r²SCAN by 0.2, apart from two sites in Si₃N₄. Where we compared them, HSE06's gaps of such cells lay from about 1.5 eV under measured ones (SiO₂ and AlN) to about 1 over (Nb₂O₅), so whether a level near an edge is in a real film's gap isn't settled.", "check_against_measurements": "In HSE06, eleven vertical levels in amorphous oxides were 0.9 eV from measured absorption, photoemission and detrapping energies (root mean square), which misses our bar of 0.6, though an absorption also has the attraction that these leave out. The error in a change was 1.2 eV, against 2.1 for predicting none. HSE06's thermodynamic levels in two silicate glasses failed against redox potentials in melts: under 80% of pairs were in order, and changes were worse than predicting none. A melt compensates each charge and these cells don't, and the errors follow the defect's charge, by about 1 eV for each unit.", "definitions": "A level is the Fermi level at which two relaxed charges are equal in energy, whatever barrier lies between them. A vertical level keeps the atoms of its first charge, and has no attraction between electron and hole. Each method's edges are its own highest filled and lowest empty levels of the same cell with nothing added. They can be tail states, and they and the film's own traps can lie on the miscoordinated atoms that a fast quench leaves. U is the level at which a charge gains an electron less that at which it loses one. It is given only at sites where every carrier is on or beside the defect, and the spin on the C changes in both steps with no bond between anions made or broken, so its mean needn't be the difference of the mean levels. A carrier counts as spread if under about half of it lies in a sphere of 15 atoms' volume. So small a cell can't hold a shallow, hydrogen-like state. A state with no unpaired electron is spin-restricted. Each method has its own state of each charge, which is the lowest that it found, except that one with a spread carrier has to be 0.7 eV lower to count, and one with a carrier trapped elsewhere 0.5 eV. Charges that weren't tried can be lower, as the film itself can trap further carriers. A bond is any contact within 0.45 Å of the covalent radii's sum that no third atom bridges at over 80°. Formation energies have the Fermi level at the method's own valence edge, and exchange atoms with graphite and hcp Hf. They leave out what the glass itself gained, where undoing the defect shows a gain. If the C held all the change, its formal valence would be the charge plus 4. An atom's spin or share is that in its Voronoi cell.", "charges_tried": ["+1", "0", "−1", "−2"], "site": "3 of 6", "place_angstrom": [2.1, 4.07, 8.31], "bonds_of_the_Hf_that_was_there_in_r2scan": "O at 2.04, O at 2.05, O at 2.06, O at 2.10, O at 2.14, O at 2.14 Å", "the_host_cells_atoms_by_number_of_bonds_in_r2scan": {"Hf": {"5": 1, "6": 13, "7": 21, "8": 1}, "O": {"2": 1, "3": 49, "4": 21, "5": 1}}, "structure_before_relaxing_made_from_the_r2scan_host": {"lattice_angstrom": [[10.938, -0.028, -0.03], [-0.025, 11.198, -0.152], [-0.032, -0.155, 10.97]], "positions_angstrom": {"Hf1": [6.68, 6.66, 3.52], "Hf2": [5.98, 1.16, 1.39], "Hf3": [10.53, 9.28, 6.73], "Hf4": [8.79, 0.35, 9.76], "Hf5": [5.12, 8.15, 1.07], "Hf6": [5.06, 5.29, 9.14], "Hf7": [2.03, 9.23, 1.51], "Hf8": [10.78, 1.2, 7.3], "Hf9": [0.88, 11.02, 4.26], "Hf10": [7.64, 8.37, 9.2], "Hf11": [6.44, 10.15, 6.79], "Hf12": [2.28, 2.23, 1.56], "Hf13": [10.41, 8.07, 0.11], "Hf14": [1.04, 5.84, 5.53], "Hf15": [5.57, 2.1, 8.78], "Hf16": [10.15, 6.3, 8.27], "Hf17": [4.31, 5.18, 5.21], "Hf18": [4.87, 4.41, 1.29], "Hf19": [6.79, 6.37, 6.71], "Hf20": [10.22, 4.42, 2.96], "Hf21": [9.7, 7.99, 3.35], "Hf22": [2.2, 5.89, 10.92], "Hf23": [1.15, -0.02, 10.28], "Hf24": [4.48, 10.11, 9.85], "Hf25": [7.17, 3.62, 3.73], "Hf26": [3.73, 8.35, 4.34], "Hf27": [1.99, 2.65, 5.27], "Hf28": [8.8, 1.16, 4.87], "Hf29": [8.14, 5.59, 0.51], "Hf30": [3.17, 10.43, 6.83], "Hf31": [6.45, 10.24, 3.34], "Hf32": [9.12, 10.87, 1.59], "Hf33": [5.0, 1.33, 5.14], "Hf34": [8.44, 3.49, 8.12], "Hf35": [10.64, 3.07, 10.77], "O36": [4.13, 3.11, 4.81], "O37": [10.12, 0.3, 3.44], "O38": [2.72, 10.81, 8.86], "O39": [5.93, 8.7, 10.24], "O40": [3.45, 8.84, 10.97], "O41": [2.77, 8.72, 6.07], "O42": [6.44, 3.84, 8.11], "O43": [6.55, 6.6, 8.76], "O44": [6.88, 2.2, 5.1], "O45": [9.47, 10.98, 6.2], "O46": [2.85, 4.48, 1.15], "O47": [9.28, 4.02, 1.08], "O48": [10.67, 6.25, 3.95], "O49": [9.57, 6.83, 1.56], "O50": [7.49, 10.39, 8.51], "O51": [5.23, 0.78, 10.31], "O52": [7.72, 0.53, 11.42], "O53": [2.3, 9.81, 3.5], "O54": [0.19, 7.32, 6.65], "O55": [2.79, 6.46, 4.64], "O56": [10.61, 10.83, 8.56], "O57": [3.47, 7.97, 2.3], "O58": [5.57, 10.28, 1.34], "O59": [8.95, 9.64, -0.3], "O60": [5.37, 0.91, 7.2], "O61": [8.14, 7.46, 4.57], "O62": [7.1, 8.33, 7.02], "O63": [10.7, 9.17, 4.68], "O64": [1.09, 4.36, 10.06], "O65": [9.1, 3.02, 3.86], "O66": [0.47, 6.8, 9.77], "O67": [8.19, 9.33, 2.62], "O68": [4.89, 10.07, 5.2], "O69": [5.29, 7.09, 5.11], "O70": [1.27, 7.32, 1.15], "O71": [0.41, 4.92, 7.39], "O72": [1.51, 1.97, 10.61], "O73": [8.54, 5.43, 7.22], "O74": [4.37, 6.29, 0.14], "O75": [7.69, 0.67, 2.88], "O76": [10.01, 2.09, 9.04], "O77": [4.01, 3.38, 8.98], "O78": [9.32, 4.5, 9.63], "O79": [0.77, 4.07, 4.46], "O80": [5.13, 5.16, 3.13], "O81": [9.46, 8.28, 8.15], "O82": [4.26, 2.41, 1.27], "O83": [7.54, 1.86, 9.11], "O84": [6.68, 6.8, 1.4], "O85": [0.9, 9.48, -0.3], "O86": [7.26, 10.9, 5.1], "O87": [6.61, 5.03, 5.09], "O88": [9.15, 2.34, 6.62], "O89": [2.61, 4.49, 6.27], "O90": [5.66, 8.41, 3.12], "O91": [1.95, 1.58, 3.46], "O92": [3.05, 0.81, 5.67], "O93": [2.23, 11.33, 0.97], "O94": [5.2, 0.71, 3.31], "O95": [0.23, 1.56, 5.35], "O96": [3.02, 5.78, 8.99], "O97": [1.09, 10.68, 6.47], "O98": [4.92, 5.58, 7.08], "O99": [10.31, 0.84, 0.31], "O100": [0.56, 3.38, 1.78], "O101": [10.72, 9.29, 1.93], "O102": [6.3, 4.62, -0.23], "O103": [8.11, 5.24, 2.87], "O104": [4.79, 9.66, 7.92], "O105": [6.48, 3.09, 1.97], "O106": [8.74, 6.89, 10.13], "O107": [1.59, 2.31, 7.4], "C108": [2.1, 4.07, 8.31]}}, "gap_in_hse06_ev": 5.76, "gap_in_r2scan_ev": 4.62, "levels": [{"charges": "+1/0", "above_valence_edge_in_hse06_ev": 1.11, "below_conduction_edge_in_hse06_ev": 4.65, "above_valence_edge_in_r2scan_ev": 0.46, "notes_on_hse06": ["Here a carrier lies mainly on the film's atoms beyond the defect's first neighbours at charge +1, in a trap that the film has anyway or that the defect made."]}, {"charges": "0/−1", "above_valence_edge_in_hse06_ev": 4.71, "below_conduction_edge_in_hse06_ev": 1.05, "above_valence_edge_in_r2scan_ev": 3.78}, {"charges": "−1/−2", "above_valence_edge_in_hse06_ev": 3.62, "below_conduction_edge_in_hse06_ev": 2.14, "above_valence_edge_in_r2scan_ev": 2.75}, {"charges": "0/−2", "above_valence_edge_in_hse06_ev": 4.17, "below_conduction_edge_in_hse06_ev": 1.59, "above_valence_edge_in_r2scan_ev": 3.26}], "vertical_levels": [{"from_charge": "−1", "to_charge": "0", "above_valence_edge_in_hse06_ev": 2.45, "below_conduction_edge_in_hse06_ev": 3.31}, {"from_charge": "−2", "to_charge": "−1", "above_valence_edge_in_hse06_ev": 1.12, "below_conduction_edge_in_hse06_ev": 4.64}], "u_by_charge_in_hse06_ev": {"−1": -1.09}, "states_in_hse06": [{"charge": "+1", "unpaired_electrons": 1, "carriers": "some trapped elsewhere in the film", "lowest_of_the_charges_tried_at_fermi_levels": "below 1.11 eV", "formation_energy_in_r2scan_ev": 8.5, "correction_included_in_hse06_ev": -0.23, "bonds_of_the_added_C": "O at 1.25, O at 1.27, O at 1.31 Å", "atoms_with_most_spin": [{"atom": "O64", "spin": 0.78, "from_the_added_atom_angstrom": 3.0, "bonds": "Hf at 2.02, Hf at 2.02 Å"}], "other_minima": [{"uncorrected_energy_over_this_in_hse06_ev": 0.32, "unpaired_electrons": 1}, {"uncorrected_energy_over_this_in_hse06_ev": 0.5, "unpaired_electrons": 1}], "unpaired_electrons_tried_in_either_method": [1], "starts": {"HSE06": 3, "r²SCAN": 14}, "largest_force_ev_per_angstrom": 0.02, "relaxed_positions_of_atoms_that_moved_over_0.15_angstrom": {"Hf6": [5.25, 5.28, 9.08], "Hf14": [1.05, 6.02, 5.32], "Hf18": [4.88, 4.27, 1.01], "Hf19": [6.97, 6.43, 6.59], "Hf25": [7.1, 3.64, 3.56], "Hf27": [1.93, 2.61, 5.42], "Hf29": [8.18, 5.71, 0.61], "O36": [4.03, 3.15, 4.99], "O43": [6.72, 6.61, 8.65], "O47": [9.38, 4.14, 1.04], "O48": [10.74, 6.28, 3.79], "O49": [9.53, 7.03, 1.57], "O54": [0.05, 7.24, 6.59], "O62": [7.23, 8.4, 6.98], "O64": [1.05, 4.43, 10.34], "O71": [0.92, 5.15, 7.58], "O74": [4.34, 6.35, -0.16], "O77": [4.52, 3.48, 9.88], "O78": [9.59, 4.46, 9.44], "O79": [0.76, 4.15, 4.64], "O80": [5.28, 5.02, 3.0], "O81": [9.57, 8.27, 8.25], "O86": [7.14, 11.05, 5.15], "O89": [2.7, 4.69, 6.52], "O96": [2.89, 5.39, 8.65], "O98": [5.07, 5.65, 7.04], "O102": [6.55, 4.91, -0.24], "O105": [6.54, 3.06, 1.74], "C108": [2.19, 5.06, 7.66]}}, {"charge": "0", "unpaired_electrons": 0, "lowest_of_the_charges_tried_at_fermi_levels": "above 1.11 eV and below 4.17 eV", "formation_energy_in_r2scan_ev": 8.96, "bonds_of_the_added_C": "O at 1.26, O at 1.28, O at 1.31 Å", "unpaired_electrons_tried_in_either_method": [0], "starts": {"HSE06": 1, "r²SCAN": 14}, "largest_force_ev_per_angstrom": 0.046, "relaxed_positions_of_atoms_that_moved_over_0.15_angstrom": {"Hf14": [1.13, 5.92, 5.37], "Hf18": [4.91, 4.25, 1.07], "Hf22": [2.28, 5.92, 11.06], "Hf27": [1.95, 2.71, 5.44], "O48": [10.75, 6.27, 3.81], "O54": [0.13, 7.15, 6.66], "O55": [2.82, 6.51, 4.46], "O64": [1.24, 4.34, 9.94], "O71": [0.74, 4.91, 7.84], "O74": [4.32, 6.37, -0.11], "O77": [4.46, 3.46, 9.86], "O78": [9.46, 4.5, 9.55], "O79": [0.59, 4.09, 4.6], "O80": [5.24, 5.03, 3.0], "O89": [2.56, 4.6, 6.04], "O96": [2.69, 5.48, 8.82], "O102": [6.49, 4.87, -0.22], "O105": [6.53, 3.04, 1.79], "C108": [1.56, 4.88, 8.79]}}, {"charge": "−1", "unpaired_electrons": 1, "carriers": "on or beside the defect", "formation_energy_in_r2scan_ev": 12.74, "correction_included_in_hse06_ev": 0.39, "bonds_of_the_added_C": "O at 1.34, O at 1.37, O at 1.39 Å", "atoms_with_most_spin": [{"atom": "C108", "spin": 0.63}], "other_minima": [{"uncorrected_energy_over_this_in_hse06_ev": 0.13, "unpaired_electrons": 1}], "unpaired_electrons_tried_in_either_method": [1], "starts": {"HSE06": 2, "r²SCAN": 16}, "largest_force_ev_per_angstrom": 0.032, "relaxed_positions_of_atoms_that_moved_over_0.15_angstrom": {"Hf18": [4.88, 4.27, 1.04], "Hf25": [7.08, 3.63, 3.6], "Hf35": [10.77, 3.2, 10.63], "O47": [9.41, 4.17, 0.93], "O54": [0.06, 7.24, 6.57], "O64": [1.31, 4.39, 9.83], "O71": [0.89, 5.19, 7.71], "O74": [4.36, 6.35, -0.03], "O77": [4.47, 3.47, 9.86], "O78": [9.6, 4.5, 9.37], "O79": [0.61, 4.07, 4.58], "O80": [5.24, 5.05, 2.98], "O84": [6.72, 6.96, 1.44], "O89": [2.61, 4.53, 6.0], "O96": [2.85, 5.66, 8.88], "O102": [6.5, 4.89, -0.23], "O105": [6.53, 3.05, 1.77], "C108": [1.82, 4.8, 8.6]}}, {"charge": "−2", "unpaired_electrons": 0, "carriers": "on or beside the defect", "lowest_of_the_charges_tried_at_fermi_levels": "above 4.17 eV", "formation_energy_in_r2scan_ev": 15.48, "correction_included_in_hse06_ev": 0.95, "bonds_of_the_added_C": "O at 1.29, O at 1.31, Hf at 2.35 Å", "other_minima": [{"uncorrected_energy_over_this_in_hse06_ev": 0.3, "unpaired_electrons": 0}], "unpaired_electrons_tried_in_either_method": [0, 2], "starts": {"HSE06": 2, "r²SCAN": 27}, "largest_force_ev_per_angstrom": 0.027, "relaxed_positions_of_atoms_that_moved_over_0.15_angstrom": {"Hf14": [1.22, 5.86, 5.51], "Hf17": [4.41, 5.17, 5.07], "Hf18": [4.87, 4.28, 1.04], "Hf25": [6.96, 3.62, 3.67], "Hf27": [1.77, 2.6, 5.42], "O36": [4.79, 3.21, 4.52], "O48": [10.81, 6.27, 3.84], "O54": [0.06, 7.22, 6.58], "O55": [2.86, 6.51, 4.51], "O64": [0.97, 4.51, 10.42], "O65": [8.96, 3.01, 3.79], "O66": [0.52, 6.94, 9.7], "O71": [0.98, 5.16, 7.72], "O74": [4.35, 6.3, -0.07], "O77": [4.44, 3.5, 9.83], "O78": [9.48, 4.5, 9.44], "O79": [0.45, 4.08, 4.75], "O80": [5.27, 5.2, 2.92], "O84": [6.76, 7.0, 1.38], "O89": [2.74, 4.3, 5.73], "O92": [3.21, 1.05, 5.81], "O95": [0.02, 1.46, 5.32], "O96": [2.86, 5.78, 8.74], "O100": [0.52, 3.32, 1.93], "O102": [6.51, 4.88, -0.23], "O105": [6.5, 3.05, 1.8], "O107": [1.38, 2.3, 7.34], "C108": [2.13, 5.78, 7.67]}}]}